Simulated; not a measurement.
{"material": "amorphous SiO₂/largely crystalline HfO₂ with an oxide layer of Y, at 10.9×10¹⁴ cations/cm²", "family": "thinner and thicker dipole layers between amorphous silica and largely crystalline hafnia", "design": {"dopant": "Y", "codopant": null, "share": 50, "cations": 12}, "added_cations_1e14_per_cm2": {"Y": 10.88}, "method": "Learned potentials made this structure. NEP89 quenched the two films, and PET-MAD relaxed them, and then, with every mass set to 25 u, melted the middle of the stack at 5000 K, held it at 3200 K for 4.5 ps, cooled it to 1400 K in 9 ps and then to 100 K, and relaxed it. r²SCAN at 500 eV (PAW, Γ point, dipole correction) then relaxed it for up to 12 steps, towards 0.12 eV/Å. Atoms tagged 0 stayed where the potentials put them, and those tagged 2 moved as one body. The undoped stacks' and crystalline oxides' values were calculated beforehand in the DFT code, with the same PAW files. A threshold shift is the vacuum step of a blank, which is the same stack with a layer of HfO₂, less this stack's. The blank's layer has as many cations as this one. What HSE06 adds to the blank is taken from a blank with eight. No cell was tested for whether bonds still join the silica to the hafnia.", "check_against_measurements": "At this dose the method failed its check. With La, Al and Y, mean shifts from the blank were 0.37 V off, where predicting no shift gives 0.29, though the three came out in the measured order. From the stack with no layer, which wasn't the check's zero, they were 0.20 V off. The measured values were interpolated or scaled from other doses, and the other elements and quantities are unchecked at this one. Measured with Y alone, in other stacks: −0.14 V for 0.1 nm of its oxide, and −0.22 V for 0.7 nm (Zheng et al., IEEE Transactions on Electron Devices, 2022).", "limits": "There is no silicon channel, gate metal or fixed charge, and the layer was put at the interface by hand. The potentials have no explicit long-range electrostatics. PET-MAD's energies favour large dipoles more than r²SCAN's do, so it probably exaggerates differences between layers. The slab's free faces can set its gap. The melt's height is fixed by an assumed volume for each oxide, which the added thickness mostly repeats.", "note": "This is one small glass. Its step scatters from glass to glass by 0.6 to 1.2 V, depending on the layer, so only the mean of many is a prediction. A state's shares are as the DFT code divides it among the atoms, and another division would give other shares.", "zero_of_the_shifts": "The blank only adds HfO₂ to HfO₂, which should shift nothing, yet its vacuum step lies 0.41 ± 0.05 V from that of the stack with no layer, for an unknown cause. So the zero of these shifts is unsure by about that much, and those from the blank were mostly more negative than the measured ones.", "threshold_shift_of_all_cells_V": {"mean": -0.667, "standard_error": 0.079, "cells": 128, "mean_from_the_stack_with_no_layer": -0.257}, "r2SCAN": {"vacuum_step_hafnia_less_silica_eV": -0.917, "slab_gap_eV": 4.142, "highest_filled_state_shares": {"O": 0.95, "Si": 0.0, "Hf": 0.02, "Y": 0.03}, "lowest_empty_state_shares": {"O": 0.43, "Si": 0.0, "Hf": 0.54, "Y": 0.03}, "threshold_shift_V": -0.887, "largest_force_left_eV_per_angstrom": 0.053, "dopants": {"Y": {"effective_coordination_number": 5.17, "oxygen_bond_angstrom": 2.266, "share_of_its_oxygens_on_Si": 0.24, "share_of_its_oxygens_on_Hf": 0.52}}, "Si_O_Si_bridges": 45, "oxygens_on_one_Si": 6, "O_O_bonds": 0}, "structure_from_the_learned_potentials": {"cell_angstrom": [10.5, 10.5, 31.0], "elements": "O O Si O O O O O O Si Si O Si Si Si O O O Si O O O Si O O O Si Si O O Si O O O Si O Si O O Si O O O O O Si O Si O Si Si O O Si Si Si O O O O O Si O O O O Si Si O O O O Hf Hf O Hf O O Hf O Hf O O Hf Hf O Hf O Hf O O O O O O Hf O O O O O Hf O Hf O O Hf Hf O O Hf O O O O O O O O O Hf O O O O Hf O O Hf Hf Hf O O Hf O Hf Hf O O O O O Hf O O O Y Y O O O Y O Y O Y O O O O Y Y O O Y Y Y O Y O O O O Y", "tags": "100001000111110101000100000111101001000111011101100111001001000100101010111212121111222121222211111122111121212122212122121122121111222222221122111111111111111111111111111111", "positions_angstrom": [[5.333, 4.498, 10.43], [2.27, 1.735, 8.633], [4.449, 5.534, 6.435], [8.019, 7.15, 5.443], [8.524, 3.012, 6.667], [0.555, 4.446, 10.656], [5.318, 6.712, 5.695], [0.569, 9.319, 8.883], [6.514, 10.289, 7.933], [3.106, 0.816, 9.793], [2.098, 7.613, 12.219], [5.651, 8.603, 9.832], [9.687, 8.22, 11.517], [2.946, 1.097, 12.914], [6.81, 8.898, 8.751], [9.267, 9.818, 11.433], [5.598, 1.404, 6.07], [8.307, 9.01, 9.345], [6.651, 0.181, 6.335], [6.735, 7.722, 7.641], [9.37, 0.597, 8.086], [5.51, 9.571, 12.146], [8.494, 4.187, 7.78], [1.124, 5.967, 8.558], [9.398, 8.479, 7.134], [2.342, 7.92, 7.412], [1.857, 1.486, 7.045], [9.672, 3.612, 10.43], [4.732, 0.928, 10.175], [2.306, 7.191, 13.74], [8.771, 0.851, 11.856], [7.057, 4.287, 8.48], [5.248, 6.854, 11.706], [2.818, 5.676, 6.341], [5.484, 4.293, 8.825], [4.455, 4.564, 12.946], [4.62, 2.615, 6.568], [8.17, 0.663, 5.898], [8.886, 5.684, 7.364], [4.882, 8.328, 11.224], [2.87, 10.162, 13.703], [8.449, 7.302, 12.09], [1.88, 10.378, 6.813], [3.295, 8.509, 11.498], [9.493, 2.09, 11.009], [0.823, 5.977, 10.146], [4.791, 5.529, 8.031], [5.42, 5.252, 11.886], [6.291, 8.979, 16.339], [1.972, 9.331, 8.047], [1.638, 6.504, 7.092], [8.587, 4.676, 11.01], [0.609, 8.385, 12.381], [8.41, 5.643, 12.331], [9.27, 1.555, 6.763], [6.573, 7.714, 6.021], [10.195, 7.169, 10.332], [0.367, 1.914, 6.486], [4.869, 4.063, 5.836], [7.114, 1.062, 11.513], [4.868, 2.918, 8.169], [9.285, 6.987, 6.481], [3.149, 9.836, 9.039], [9.018, 1.014, 13.401], [9.59, 3.572, 8.808], [6.321, 9.27, 5.548], [5.553, 0.655, 11.553], [9.541, 9.507, 8.39], [2.453, 1.004, 11.3], [3.066, 2.214, 6.248], [2.027, 6.415, 11.126], [0.346, 6.641, 6.09], [4.872, 4.363, 21.418], [8.513, 4.542, 21.458], [10.275, 0.243, 21.868], [3.178, 0.76, 24.02], [8.488, 1.146, 20.072], [8.428, 9.852, 23.541], [4.79, 9.933, 21.383], [6.677, 7.447, 25.554], [4.792, 7.692, 17.045], [3.482, 8.097, 18.643], [10.122, 5.786, 21.969], [6.645, 1.912, 20.016], [10.178, 6.008, 24.031], [3.174, 4.634, 25.505], [8.431, 3.343, 25.128], [6.643, 0.367, 21.851], [4.929, 8.595, 25.125], [8.112, 8.521, 20.099], [1.429, 7.124, 23.739], [4.926, 1.879, 23.734], [4.928, 7.126, 23.736], [3.176, 9.884, 25.488], [4.636, 7.407, 15.07], [8.478, 10.102, 21.267], [1.53, 3.34, 18.469], [2.215, 0.52, 19.412], [10.168, 3.575, 20.668], [3.005, 8.674, 21.482], [10.176, 7.446, 25.554], [3.178, 6.007, 24.031], [5.356, 8.12, 20.778], [1.276, 4.704, 21.321], [3.223, 0.667, 21.857], [7.104, 2.886, 18.329], [6.677, 6.01, 24.028], [2.975, 2.336, 19.377], [10.182, 2.194, 25.548], [1.399, 0.079, 16.435], [8.428, 8.598, 25.126], [3.276, 5.775, 21.961], [8.433, 4.602, 23.548], [1.432, 1.878, 23.729], [1.423, 9.85, 23.541], [0.874, 8.96, 19.622], [6.68, 9.89, 25.497], [3.905, 9.628, 16.72], [4.933, 9.851, 23.542], [10.183, 4.636, 25.505], [1.543, 10.041, 21.151], [3.178, 2.19, 25.554], [6.778, 3.281, 21.492], [6.478, 7.028, 18.058], [4.924, 4.6, 23.549], [4.927, 3.343, 25.13], [6.709, 5.832, 21.897], [6.678, 4.637, 25.499], [3.463, 7.087, 20.366], [6.861, 6.898, 20.045], [2.01, 9.391, 17.935], [2.863, 3.415, 21.156], [8.426, 7.127, 23.737], [10.18, 0.759, 24.021], [6.678, 2.197, 25.55], [1.428, 8.594, 25.126], [6.678, 0.761, 24.023], [3.18, 7.444, 25.557], [10.177, 9.888, 25.496], [8.429, 1.878, 23.735], [4.969, 5.68, 19.882], [6.041, 0.959, 15.124], [1.431, 3.343, 25.127], [1.428, 4.599, 23.546], [9.383, 9.298, 15.555], [6.866, 5.137, 12.687], [0.937, 8.995, 14.919], [9.538, 3.245, 18.433], [9.872, 5.062, 17.329], [2.355, 2.193, 13.902], [3.787, 5.84, 17.15], [1.48, 5.694, 17.592], [4.659, 1.417, 12.716], [3.515, 5.488, 14.784], [3.886, 2.252, 17.528], [6.047, 3.02, 14.15], [5.275, 0.422, 19.621], [4.88, 3.11, 19.775], [5.032, 4.027, 15.635], [1.798, 5.948, 19.835], [5.618, 0.545, 17.24], [9.808, 4.294, 15.278], [10.2, 2.368, 16.434], [7.797, 0.267, 17.49], [8.206, 8.726, 17.276], [4.898, 9.535, 14.525], [8.586, 1.041, 15.529], [7.945, 3.177, 15.08], [1.948, 2.26, 16.124], [1.321, 7.843, 16.785], [8.123, 5.335, 19.723], [1.651, 4.511, 15.663], [9.469, 5.367, 13.463], [5.297, 4.224, 17.743]]}, "structure_after_r2SCAN": {"cell_angstrom": [10.5, 10.5, 31.0], "elements": "O O Si O O O O O O Si Si O Si Si Si O O O Si O O O Si O O O Si Si O O Si O O O Si O Si O O Si O O O O O Si O Si O Si Si O O Si Si Si O O O O O Si O O O O Si Si O O O O Hf Hf O Hf O O Hf O Hf O O Hf Hf O Hf O Hf O O O O O O Hf O O O O O Hf O Hf O O Hf Hf O O Hf O O O O O O O O O Hf O O O O Hf O O Hf Hf Hf O O Hf O Hf Hf O O O O O Hf O O O Y Y O O O Y O Y O Y O O O O Y Y O O Y Y Y O Y O O O O Y", "tags": "100001000111110101000100000111101001000111011101100111001001000100101010111212121111222121222211111122111121212122212122121122121111222222221122111111111111111111111111111111", "positions_angstrom": [[5.364, 4.504, 10.419], [2.27, 1.735, 8.633], [4.449, 5.534, 6.435], [8.019, 7.15, 5.443], [8.524, 3.012, 6.667], [0.608, 4.472, 10.652], [5.318, 6.712, 5.695], [0.569, 9.319, 8.883], [6.514, 10.289, 7.933], [3.135, 0.826, 9.766], [2.155, 7.666, 12.191], [5.626, 8.589, 9.778], [9.76, 8.29, 11.481], [3.066, 1.18, 12.856], [6.81, 8.898, 8.751], [9.39, 9.89, 11.307], [5.598, 1.404, 6.07], [8.306, 8.999, 9.338], [6.651, 0.181, 6.335], [6.735, 7.722, 7.641], [9.37, 0.597, 8.086], [5.584, 9.608, 12.05], [8.494, 4.187, 7.78], [1.124, 5.967, 8.558], [9.398, 8.479, 7.134], [2.342, 7.92, 7.412], [1.857, 1.486, 7.045], [9.711, 3.67, 10.421], [4.77, 0.936, 10.093], [2.416, 7.264, 13.703], [8.821, 0.88, 11.778], [7.057, 4.287, 8.48], [5.232, 6.882, 11.669], [2.818, 5.676, 6.341], [5.484, 4.293, 8.825], [4.563, 4.572, 12.91], [4.62, 2.615, 6.568], [8.17, 0.663, 5.898], [8.886, 5.684, 7.364], [4.893, 8.36, 11.187], [3.004, 10.25, 13.639], [8.469, 7.43, 12.029], [1.88, 10.378, 6.813], [3.319, 8.583, 11.45], [9.542, 2.168, 11.023], [0.87, 6.004, 10.152], [4.791, 5.529, 8.031], [5.482, 5.295, 11.845], [6.524, 9.165, 16.184], [1.972, 9.331, 8.047], [1.638, 6.504, 7.092], [8.644, 4.779, 10.95], [0.675, 8.44, 12.349], [8.48, 5.769, 12.258], [9.27, 1.555, 6.763], [6.573, 7.714, 6.021], [10.245, 7.192, 10.333], [0.367, 1.914, 6.486], [4.869, 4.063, 5.836], [7.182, 1.071, 11.362], [4.868, 2.918, 8.169], [9.285, 6.987, 6.481], [3.149, 9.836, 9.039], [8.995, 0.971, 13.329], [9.59, 3.572, 8.808], [6.321, 9.27, 5.548], [5.621, 0.687, 11.45], [9.541, 9.507, 8.39], [2.519, 1.062, 11.271], [3.066, 2.214, 6.248], [2.087, 6.457, 11.106], [0.346, 6.641, 6.09], [5.284, 4.549, 21.214], [8.941, 4.804, 21.251], [10.7, 0.526, 21.679], [3.631, 0.996, 23.805], [8.95, 1.387, 19.83], [8.88, 10.088, 23.327], [5.225, 10.154, 21.186], [7.129, 7.683, 25.34], [5.059, 7.866, 16.869], [3.792, 8.293, 18.481], [10.568, 6.034, 21.758], [7.077, 2.122, 19.765], [10.63, 6.244, 23.817], [3.626, 4.87, 25.29], [8.884, 3.579, 24.913], [7.11, 0.577, 21.603], [5.382, 8.831, 24.911], [8.461, 8.785, 19.792], [1.882, 7.36, 23.524], [5.379, 2.114, 23.52], [5.381, 7.362, 23.522], [3.628, 10.12, 25.273], [4.845, 7.593, 14.906], [8.943, 10.338, 21.005], [1.897, 3.484, 18.332], [2.638, 0.679, 19.24], [10.58, 3.803, 20.508], [3.439, 8.898, 21.301], [10.629, 7.682, 25.339], [3.631, 6.243, 23.817], [5.758, 8.346, 20.537], [1.697, 4.914, 21.132], [3.668, 0.908, 21.646], [7.562, 3.209, 18.17], [7.13, 6.246, 23.814], [3.39, 2.505, 19.214], [10.634, 2.429, 25.333], [1.645, 0.252, 16.364], [8.881, 8.834, 24.912], [3.713, 5.986, 21.763], [8.886, 4.838, 23.334], [1.885, 2.114, 23.515], [1.876, 10.085, 23.326], [1.152, 9.212, 19.547], [7.133, 10.126, 25.283], [4.125, 9.79, 16.542], [5.386, 10.086, 23.327], [10.635, 4.872, 25.291], [1.964, 10.263, 21.016], [3.63, 2.426, 25.34], [7.224, 3.509, 21.235], [6.775, 7.154, 17.848], [5.376, 4.836, 23.334], [5.38, 3.579, 24.915], [7.164, 6.094, 21.686], [7.131, 4.872, 25.285], [3.886, 7.3, 20.199], [7.259, 7.106, 19.829], [2.278, 9.566, 17.829], [3.304, 3.636, 20.964], [8.879, 7.363, 23.522], [10.632, 0.994, 23.807], [7.13, 2.432, 25.336], [1.881, 8.829, 24.911], [7.13, 0.997, 23.808], [3.633, 7.68, 25.343], [10.63, 10.124, 25.282], [8.882, 2.114, 23.52], [5.387, 5.88, 19.705], [6.232, 1.145, 15.008], [1.883, 3.578, 24.913], [1.881, 4.834, 23.332], [9.643, 9.507, 15.552], [6.946, 5.253, 12.618], [1.164, 9.161, 14.873], [9.904, 3.417, 18.298], [10.196, 5.222, 17.149], [2.494, 2.294, 13.828], [4.075, 6.017, 17.019], [1.779, 5.865, 17.459], [4.774, 1.456, 12.632], [3.765, 5.637, 14.707], [4.218, 2.423, 17.35], [6.292, 3.154, 14.047], [5.613, 0.679, 19.445], [5.298, 3.31, 19.559], [5.401, 4.275, 15.524], [2.212, 6.155, 19.658], [5.778, 0.709, 17.104], [10.104, 4.44, 15.127], [10.459, 2.526, 16.307], [7.944, 0.497, 17.413], [8.414, 8.946, 17.204], [5.1, 9.724, 14.411], [8.787, 1.227, 15.46], [8.236, 3.319, 14.869], [2.205, 2.422, 16.058], [1.591, 8.004, 16.705], [8.579, 5.616, 19.517], [1.939, 4.646, 15.55], [9.588, 5.534, 13.349], [5.728, 4.508, 17.599]]}, "run_times": ["melt and quench of 2 cells with the learned potential PET-MAD, 64 runs (174 atoms): 2,222 to 5,512 s each on 4 vCPUs (AMD EPYC, Intel Xeon).", "r²SCAN relaxation, 128 runs (174 atoms): 111 to 937 s each on 16 vCPUs (AMD EPYC, Intel Xeon).", "HSE06 single point, 4 runs (174 atoms): 446 to 554 s each on 16 vCPUs (AMD EPYC)."]}